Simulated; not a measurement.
{"property": "XPS core-level shifts at a defect", "host": "bixbyite In₂O₃", "formula": "In2O3", "space_group": "Ia-3", "defect": "Sn on a site of In next to an interstitial F", "symbol": "Sn_In–F_i(0)", "charge": 0, "series": ["Core-level shifts of F in bixbyite In₂O₃", "Core-level shifts of Sn in bixbyite In₂O₃", "Core-level shifts of the host's atoms around a guest on a site of In next to an interstitial F in bixbyite In₂O₃"], "method": "Every value is calculated by DFT, and not measured, in the plane-wave PAW program VASP 6.6.1. The cell has 160 sites, on a lattice from r²SCAN in our DFT code, with one mean-value k-point, a cutoff of 410 eV and the PAW files F, In_d, O and Sn_d. The start is the lowest state of this charge in an earlier search of many sites, shapes and spins, in r²SCAN and HSE06. Its relaxation is in the meta-GGA r²SCAN, as a closed shell. That state's bonds, charges and core levels are used to choose at most three atoms, within 5.5 Å of the defect. On that structure, r²SCAN, the screened hybrid HSE06 and the GGA PBEsol give each one's binding energy as the difference of two total energies (ΔSCF), without and with a whole core hole. Its electron leaves the cell, the valence electrons relax, and the atoms and the other core electrons are held. The hole has no spin, and there is no spin–orbit coupling. Such an energy holds a constant of the PAW file, so only its shift is given, from a reference in the same supercell. Our own code aligns each cell with the perfect one by its far atoms' core levels, and takes out the potential of a charged defect's images, as Kumagai and Oba's point charges (Phys. Rev. B 89, 195205) in the crystal's calculated static permittivity. Bader charges are from critic2, with the smooth valence density summed in the whole density's basins, so they can differ from all-electron ones. The warm-ups start from neutral atoms' density, which in a charged cell draws a harmless warning from VASP's mixer (BRMIX).", "definitions": "A positive shift is to a higher binding energy. It's that between two peaks of one sample, with one Fermi level, in the limit of few defects. A defect that moves the Fermi level also moves all the peaks together, which isn't counted. A charged defect's own potential is counted, with no screening by free carriers or by a nearby defect of the other sign. The initial-state part is from the Kohn–Sham core level in the ground state, and the screening part is the rest, which is negative where the electrons screen the hole better than at the reference. The final state is the one that an SCF with a closed shell reached, and there are no satellites, widths or intensities. Few atoms lie beside a dilute defect, so a shift doesn't show that its peak could be seen. A small v is a vacancy.", "lab_check": "This method missed its lab check, whose mark was a mean miss of 25%. On 36 shifts of a host's atom with one or two known bonds changed, r²SCAN's mean miss was 0.63 eV, or 56% of the measured shifts' mean size (59% in HSE06 and 52% in PBEsol). Of the 34 that were measured at 0.3 eV or more, it gave 33 the right sign and 1 almost no shift, but it gave the smaller shift of Si–H in silicon the wrong sign. All are lines of O, C, Si, Ge or As, so no metal's line was checked, and none was measured at a lone defect in a bulk crystal. They are of the same bond at a surface, at an interface or in a film, where its strain, screening and charge differ. Our shift was too large in 13 of the 14 where our defect was charged (mostly O–H), and too small in 15 of the 22 where it was neutral. On 6 shifts between two forms of a guest, mostly in heavily doped or implanted samples, r²SCAN's mean miss was 2.55 eV (89%), with every sign right. Most of that miss is from two shifts in SiO₂ between forms of opposite charge, which it made about 2.5 times too large.", "known_error": "In our tests in r²SCAN, a cell about twice as large moved 35 shifts at 16 charged defects by a mean 0.02 eV (1.5% of their mean size) and at most 0.08, and 12 shifts at 6 neutral ones by a mean 0.04 eV (6%) and at most 0.15, at a deep defect in silicon. A cutoff of 600 eV with harder PAW files for the light elements moved 20 shifts by a mean 0.01 eV (0.7%). Like atoms' core levels in the perfect cells differ by up to 0.04 eV, and mostly by under 0.01, so a shift of under 0.1 eV means little. Searching 61 defects again, with three times the random moves, found a lower state at 7 of their 183 stable charges (4%).", "lines": [{"line": "F 1s", "atom": "F1", "which": "the defect's own F", "neighbours_in_r²SCAN": "4 In at 2.20 to 2.52 Å and 6 O at 2.44 to 2.61 Å", "Bader_charge_in_r²SCAN_e": -0.81, "against": "the line of F_O(+1) in the same crystal", "shift_eV": {"r²SCAN": -1.79, "HSE06": -1.83, "PBEsol": -1.62}, "agreement_between_methods": "The three methods agree on the sign. They span 0.21 eV, or 12% of their mean size.", "parts_in_r²SCAN_eV": {"initial_state": -1.96, "screening": 0.17}, "alignment_and_images_included_in_r²SCAN_eV": -0.24, "reference_sites_in_r²SCAN": [{"neighbours": "4 In at 2.23 to 2.42 Å and 5 O at 2.75 to 2.84 Å", "Bader_charge_e": -0.81}]}, {"line": "Sn 3d", "atom": "Sn2", "which": "the defect's own Sn", "neighbours_in_r²SCAN": "6 O at 2.01 to 2.11 Å", "Bader_charge_in_r²SCAN_e": 2.49, "against": "the line of Sn_In(+1) in the same crystal", "shift_eV": {"r²SCAN": -0.44, "HSE06": -0.45, "PBEsol": -0.42}, "agreement_between_methods": "The three methods agree on the sign. They span 0.03 eV, or 7% of their mean size.", "parts_in_r²SCAN_eV": {"initial_state": -0.45, "screening": 0.01}, "alignment_and_images_included_in_r²SCAN_eV": -0.25, "reference_sites_in_r²SCAN": [{"neighbours": "6 O at 2.09 Å", "Bader_charge_e": 2.49}]}, {"line": "O 1s", "atom": "O4", "which": "the O whose bonds the defect changes most, or one of several such, which is on or near a site of its own, 2.1 Å from the nearest part of the defect", "neighbours_in_r²SCAN": "1 Sn at 2.07 Å and 3 In at 2.16 to 2.28 Å", "Bader_charge_in_r²SCAN_e": -1.29, "against": "the line of O in the perfect crystal", "shift_eV": {"r²SCAN": 0.5, "HSE06": 0.52, "PBEsol": 0.45}, "agreement_between_methods": "The three methods agree on the sign. They span 0.07 eV, or 14% of their mean size.", "parts_in_r²SCAN_eV": {"initial_state": 0.46, "screening": 0.04}, "alignment_and_images_included_in_r²SCAN_eV": 0.05, "reference_sites_in_r²SCAN": [{"neighbours": "4 In at 2.13 to 2.23 Å", "Bader_charge_e": -1.29}]}], "structure_in_r²SCAN": {"shape": "One F lies between the sites, with 4 In at 2.20 to 2.52 Å and 6 O at 2.44 to 2.61 Å. One Sn lies on a 6-fold site of In, with 6 O at 2.01 to 2.11 Å. Those two atoms are 4.16 Å apart. The site of In that holds Sn is of kind 1 of 2, which has 6 O at 2.18 Å in the perfect crystal.", "largest_force_eV_per_Å": 0.04, "triplet_above_the_closed_shell_at_this_structure_and_k_point_eV": 2.3, "nearest_and_most_shifted_atoms": {"columns": "atom, x, y and z (Å from the defect's middle), Bader charge (e), and initial-state shift (eV; F 1s, In 3d, O 1s and Sn 3d) from its own site in the perfect crystal, or for one of the defect's own atoms from its reference", "rows": ["F1 0.762 1.781 -0.758 -0.81 -1.96", "Sn2 -0.762 -1.781 0.758 +2.49 -0.45", "O3 0.042 -0.545 -0.602 -1.28 -0.16", "O4 -1.654 -3.130 2.056 -1.29 +0.46", "O5 0.557 -0.845 2.093 -1.29 +0.33", "O6 -2.076 -2.679 -0.618 -1.29 +0.33", "O7 0.613 -3.106 -0.129 -1.30 +0.25", "O8 -2.128 -0.457 1.661 -1.30 +0.33", "In9 1.789 0.500 0.703 +1.98 +0.01", "In10 -0.710 0.852 -2.124 +1.99 -0.06", "In11 2.113 3.282 -1.753 +1.98 -0.13", "O12 3.112 1.982 -0.125 -1.27 -0.49", "O13 0.619 2.473 -3.096 -1.27 -0.53", "In14 -0.676 3.268 0.681 +1.96 +0.11", "O15 -1.806 1.898 -0.607 -1.27 -0.17", "O16 0.710 1.962 1.820 -1.27 -0.05", "In17 4.391 3.365 0.764 +1.94 -0.21"]}, "references": {"F_O(+1)": "One F lies on a 4-fold site of O, with 4 In at 2.23 to 2.42 Å and 5 O at 2.75 to 2.84 Å.", "Sn_In(+1)": "One Sn lies on a 6-fold site of In, with 6 O at 2.09 Å. The site of In that holds Sn is of kind 1 of 2, which has 6 O at 2.18 Å in the perfect crystal."}, "primitive_cell_Å": ["5.0785 5.0785 5.0785", "5.0785 -5.0785 -5.0785", "-5.0785 5.0785 -5.0785"], "supercell_matrix": [[-1, 1, 0], [-1, -1, -2], [-1, -2, -1]], "nearest_image_Å": 14.4}, "run_times": ["r²SCAN relaxation in VASP, with core levels and a triplet's single point, 3 runs (160 to 161 atoms): 752 to 1,505 s each on 16 vCPUs (AMD EPYC).", "r²SCAN relaxation of the perfect cell in VASP, with core levels and Bader charges (160 atoms): 545 s on 16 vCPUs (AMD EPYC).", "r²SCAN single point in VASP, and its Bader charges in critic2, 4 runs (160 to 161 atoms): 409 to 965 s each on 16 vCPUs (AMD EPYC).", "r²SCAN single points without a core hole and with each, in VASP, from a semilocal warm-up, 4 runs (160 to 161 atoms): 810 to 1,473 s each on 16 vCPUs (AMD EPYC, Intel Xeon).", "HSE06 single point without a core hole, in VASP, from a semilocal warm-up, 4 runs (160 to 161 atoms): 1,614 to 2,135 s each on 16 vCPUs (AMD EPYC, Intel Xeon).", "HSE06 single point with a core hole, in VASP, from a semilocal warm-up, 6 runs (160 to 161 atoms): 1,637 to 2,764 s each on 16 vCPUs (AMD EPYC).", "PBEsol single points without a core hole and with each, in VASP, from a semilocal warm-up, 4 runs (160 to 161 atoms): 415 to 1,136 s each on 16 vCPUs (AMD EPYC, Intel Xeon).", "PBEsol single point without a core hole, in VASP, from a semilocal warm-up (160 atoms): 215 s on 16 vCPUs (AMD EPYC)."]}